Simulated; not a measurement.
{"material": "Ce(001) on TiO₂(101) (anatase structure)", "family": "metal films on ceramics with which they would react", "design": {"metal": "Ce(001)", "substrate": "anatase(101)"}, "method": "The DFT code. r²SCAN+rVV10 with PAW at 450 eV, with spin where the film is Fe, Co, Ni or Cr. A film of four planes (six for Ga, Sb and Bi) is strained to share a cell with the ceramic's slab, usually of up to 140 atoms. PET-MAD picks the best of 16 placings, and DFT relaxes the ceramic's upper half and the film's two nearest planes, with the rest of the film rigid. Barriers use the bulk's HSE06 band edges. Each material's crystal, surface energy and band edges were calculated once beforehand, and aren't among a design's timed runs.", "check_against_measurements": {"summary": "This method failed its check. On 45 pairs that would react, changes in the work of adhesion were 1.3 J/m² from those of liquid drops, mostly read at second hand, where 0.45 was allowed and predicting none gives 0.94. Under half of the large changes had the right sign. The drops' works were divided by 0.78, for temperature. A real drop lies on the products of its reaction, while this film lies on the unreacted crystal. The angle was not scored, and the height and any barrier are unchecked.", "properties": {}}, "no_result": "A structure did not settle.", "run_times": ["search of a film's placings with PET-MAD (152 atoms): 197 s on 16 vCPUs (AMD EPYC).", "r²SCAN+rVV10 relaxation of a slab, 8 runs (44 to 152 atoms): 5,254 to 9,156 s each on 16 vCPUs (Intel Xeon).", "r²SCAN+rVV10 relaxation of a slab (108 atoms): 187 s on 16 vCPUs (Intel Xeon)."]}